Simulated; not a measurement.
{"formula": "NiRu4P3", "space_group": "P6_3mc", "property": "Mössbauer parameters", "of": {"nucleus": "99Ru"}, "method": {"name": "r²SCAN", "program": "dft", "known_error": "In our tests its isomer shifts missed 11 measured ones by 0.06 mm/s on average, of a range of 1.9."}, "notes": ["The parameters are for atoms at rest. Velocities are for the γ ray of 89.4 keV. The coupling is eQVzz, for the excited level's tabulated quadrupole moment Q of +231 mb (Stone, IAEA, INDC(NDS)-0833, 2021). A site's number counts its element's sites in the structure's order.", "The isomer shift is against Ru metal, from the density at the nucleus by a straight line that is fitted to the measured shifts of 11 sites. Four of those are complex ions, which we calculated in salts of our own choice. We haven't compared this nucleus's calculated couplings with measured ones."], "structure": {"cell": {"a": 3.795, "c": 17.101}, "sites": [["Ni", "2b", "1/3", "2/3", 0], ["Ru", "2a", 0, 0, 0.0892], ["Ru", "2a", 0, 0, 0.3101], ["Ru", "2b", "1/3", "2/3", 0.4146], ["Ru", "2b", "1/3", "2/3", 0.6993], ["P", "2a", 0, 0, 0.4521], ["P", "2b", "1/3", "2/3", 0.1314], ["P", "2b", "1/3", "2/3", 0.2773]], "relaxed_in": "r²SCAN", "starting_structure": "a calculated one from the Open Quantum Materials Database"}, "values": {"sites": {"Ru1": {"isomer_shift_mm_per_s": -0.46, "quadrupole_coupling_mm_per_s": -0.26, "Vzz_1e21_V_per_m2": -3.35, "asymmetry": 0, "Vzz_axis": "along c (towards a neighbouring P)"}, "Ru2": {"isomer_shift_mm_per_s": -0.45, "quadrupole_coupling_mm_per_s": -0.28, "Vzz_1e21_V_per_m2": -3.64, "asymmetry": 0, "Vzz_axis": "along c (towards a neighbouring P)"}, "Ru3": {"isomer_shift_mm_per_s": -0.37, "quadrupole_coupling_mm_per_s": 0.12, "Vzz_1e21_V_per_m2": 1.59, "asymmetry": 0, "Vzz_axis": "along c (towards a neighbouring P)"}, "Ru4": {"isomer_shift_mm_per_s": -0.62, "quadrupole_coupling_mm_per_s": -0.12, "Vzz_1e21_V_per_m2": -1.54, "asymmetry": 0, "Vzz_axis": "along c"}}, "mean_isomer_shift_mm_per_s": -0.48}, "ground_state": {"method": "r²SCAN", "program": "dft", "energy_above_hull_meV_per_atom": 12, "magnetic_order": "none"}, "notes_on_the_results": {"notes": ["By Löwdin's projections, Ru1's d orbitals hold 7.52 electrons, and dxy + dx²−y² − (dxz + dyz)/2 − dz² is −0.05, with z along the axis of Vzz; Ru2's d orbitals hold 7.51 electrons, and dxy + dx²−y² − (dxz + dyz)/2 − dz² is −0.11, with z along the axis of Vzz; Ru3's d orbitals hold 7.54 electrons, and dxy + dx²−y² − (dxz + dyz)/2 − dz² is −0.01, with z along the axis of Vzz. These counts move charge from anions to cations, so they compare only between sites with like neighbours, and to about 0.03 electron. A positive imbalance makes Vzz more positive, but uneven p orbitals, which aren't counted, often outweigh it."]}, "run_times": {"this_property": ["r²SCAN single point with electric field gradients (16 atoms, 1,156 k-points): 33 s on 16 vCPUs (AMD EPYC).", "r²SCAN single point with electric field gradients (16 atoms, 507 k-points): 38 s on 4 vCPUs (AMD EPYC).", "r²SCAN single point (16 atoms, 507 k-points): 40 s on 4 vCPUs (AMD EPYC).", "Together these used 14 vCPU-minutes."]}}